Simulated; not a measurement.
{"formula": "Mg5FeO6", "space_group": "C2/m", "property": "orbital make-up of the electronic states", "method": {"name": "r²SCAN+U (U = 2.5 eV on Fe), with Löwdin's projections of the states", "program": "our DFT code", "known_error": "In our tests on eleven compounds of Cr to Ni, VASP's U, which acts on other orbitals than our DFT code's, gave the d states 1 to 9 points more of the valence edge, in one made the lowest empty state another band's, and moved the d states' centre up by up to 0.4 eV and the anion's p down by up to 0.6 in the five where those were compared, while another choice of orbitals often changes a share by 10 to 60% of itself."}, "notes": ["Our DFT code projects the states on free atoms' orbitals, made orthogonal by Löwdin's method, and our own script averages over energy, so counts and shares are approximate.", "A shell's centre is the mean energy of the middle 80% of its filled states, over all its element's atoms, and its marks are the means around their 10% and 90% points. Its count includes its share of the bonds, so a formally empty shell has one too.", "What a shell has below the lowest energy that is counted, as in the 2s bands of N, O and F, is left out, so its count can be short.", "Energies are from the valence-band top, and states are counted down to −12 eV. A shell may have gaps between its marks, so its centre is a mean and needn't be a level. Weight in a distant band can pull a mark far out, and the centre too.", "The U lowers the filled states of the shell that it acts on and raises the empty ones, so these figures depend on its size.", "The shares of the highest filled and the lowest empty state are means over any states that are degenerate with them. Those within 0.3 eV can differ, since a flatter band nearby can outweigh that state.", "The rest of the states lies in shells that aren't named, such as most elements' outer s, or in no orbital, as between the atoms. Most metals' empty p shells aren't projected on, so their neighbours' counts and shares take in part of that weight.", "The remaining notes are on the crystal's structure and ground state.", "In our tests on oxides, the gap in r²SCAN with a U missed measured ones by 0.5 eV on average, and was about as often too wide as too narrow.", "r²SCAN+U can choose the wrong magnetic order, or give one to a crystal that really has none."], "caution": "The crystal's structure or ground state is in some doubt; see the notes after the results.", "values": {"filled_shells": {"Fe 3d": {"electrons_per_atom": 6.2, "centre_eV": -3.41, "lower_mark_eV": -6.1, "upper_mark_eV": -0.3}, "O 2p": {"electrons_per_atom": 5.5, "centre_eV": -3.88, "lower_mark_eV": -5.9, "upper_mark_eV": -2.3}}, "shares_within_0.3_eV_of_the_valence_band_top_percent": {"Fe 3d": 86, "O 2p": 12, "the rest": 1}, "shares_within_0.3_eV_of_the_conduction_band_bottom_percent": {"Fe 3d": 92, "O 2p": 5, "the rest": 3}, "shares_of_the_highest_filled_state_percent": {"Fe 3d": 85, "O 2p": 14, "the rest": 1}, "shares_of_the_lowest_empty_state_percent": {"Fe 3d": 90, "O 2p": 6, "the rest": 4}}, "structure": {"cell": {"a": 5.19, "b": 8.976, "c": 5.189, "beta": 110.05}, "sites": [["Mg", "2a", 0, 0, 0], ["Mg", "4g", 0, 0.3347, 0], ["Mg", "4h", 0, 0.1653, 0.5], ["Fe", "2d", 0, 0.5, 0.5], ["O", "4i", 0.2426, 0, 0.7577], ["O", "8j", 0.2484, 0.1701, 0.2491]], "relaxed_in": "r²SCAN+U (U = 2.5 eV on Fe)", "starting_structure": "a calculated one from the Alexandria database"}, "ground_state": {"method": "r²SCAN+U", "program": "our DFT code", "energy_above_hull_meV_per_atom": 10, "magnetic_order": "antiferromagnetic"}, "notes_on_the_results": {"notes": ["The remaining notes are on the crystal's structure and ground state.", "The lowest calculated mixture of competing phases rests on the fitted energy of Fe, with which that metal's compounds are usually off by 0.1 eV for each of its atoms, and seldom by over 0.3. Alloys and other metal-rich compounds of Fe are left out in r²SCAN+U, and one of them might lower the mixture.", "The electrons with a U may settle in several states, and this is the lowest that a search found in this cell."]}, "run_times": {"this_property": ["Our DFT code, r²SCAN+U single point with density of states (24 atoms, 108 k-points, 1,014-point k-mesh for the density of states, spin-polarised): 85 s on 16 vCPUs (AMD EPYC)."]}}